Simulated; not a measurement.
{"formula": "TlSrNbS4", "space_group": "P2_1/m", "property": "relaxed structure and formation energy", "method": {"name": "r²SCAN+rVV10", "program": "our DFT code"}, "notes": ["A learned potential took the relaxation's first steps, and DFT finished it. No distortion of lower symmetry was looked for, except any that an order of spins or orbitals brings, so the crystal may be unstable against one.", "The values with spin–orbit coupling rest on a further run, with no atom moved. All the others leave it out. In our tests on six compounds, our DFT code and VASP differed by 0.01 eV per atom on average in the coupling's effect on the formation energy.", "The hull is built from a list of measured and predicted phases of these elements, in the same method. Most of those were relaxed by a learned potential and then loosely by DFT, which in a few left the potential's cell as it was.", "In our tests the cohesive energies of 22 transition metals missed by 0.4 eV per atom on average, and a compound carries its elements' errors in proportion.", "Without spin–orbit coupling, which lowers free atoms of Tl, Pb, Bi and Po, the cohesive energy is too high.", "A label such as S1 counts that element's sites, in the structure's order.", "Our list of phases has no other structure of this formula, so none was compared.", "The gap in r²SCAN+rVV10 is typically 20 to 30% too narrow, by our tests."], "values": {"formation_energy_eV_per_atom": -1.344, "energy_above_hull_meV_per_atom": 27, "cohesive_energy_eV_per_atom": 4.68, "band_gap_eV": 2.37, "gap_is_direct": true, "least_direct_gap_eV": 2.37, "density_g_per_cm3": 4.36, "volume_Å3_per_atom": 27.95, "magnetic_order": "none", "formation_energy_with_spin_orbit_eV_per_atom": -1.319, "band_gap_with_spin_orbit_eV": 2.36, "least_direct_gap_with_spin_orbit_eV": 2.36, "dimensions_of_bonding": 3, "is_polar": false, "nearest_neighbours_Å": {"Nb–S": 2.27, "Sr–S": 3.01, "Tl–S": 3.24}, "neighbours": {"Tl": "8 S at 3.24 to 3.54 Å", "Sr": "8 S (6 at 3.01 to 3.12 and 2 at 3.59 Å) [1 more S at 4.29 Å]", "Nb": "4 S at 2.27 Å [NbS₄ tetrahedron, angles 102 to 113°]", "S1": "1 Nb at 2.27 Å, 3 Sr (1 at 3.06 and 2 at 3.59 Å) and 1 Tl at 3.24 Å", "S2": "1 Nb at 2.27 Å, 1 Sr at 3.01 Å and 3 Tl (1 at 3.25 and 2 at 3.54 Å)", "S3": "1 Nb at 2.27 Å, 2 Sr at 3.04 and 3.12 Å and 2 Tl at 3.35 and 3.39 Å"}, "shortest_distances_of_other_pairs_Å": {"Sr–Nb": 3.67, "Tl–Nb": 3.91}, "lowest_mixture_of_other_formulas": [{"formula": "Tl3NbS4", "space_group": "I-43m", "share_of_atoms": 0.327, "formation_energy_eV_per_atom": -0.772, "structure_is_from": "the Materials Project"}, {"formula": "SrS", "space_group": "Fm-3m", "share_of_atoms": 0.286, "formation_energy_eV_per_atom": -2.489, "structure_is_from": "the Materials Project"}, {"formula": "NbS3", "space_group": "P2_1/m", "share_of_atoms": 0.245, "formation_energy_eV_per_atom": -0.973, "structure_is_from": "the Materials Project"}, {"formula": "TlNb2S4", "space_group": "Imm2", "share_of_atoms": 0.143, "formation_energy_eV_per_atom": -1.182, "structure_is_by_analogy": true}], "energy_above_that_mixture_meV_per_atom": 27}, "structure": {"cell": {"a": 7.018, "b": 6.798, "c": 8.608, "beta": 107.69}, "sites": [["Tl", "2e", 0.2279, 0.25, 0.4348], ["Sr", "2e", 0.2653, 0.25, 0.9425], ["Nb", "2e", 0.7138, 0.25, 0.8084], ["S", "2e", 0.9059, 0.25, 0.0735], ["S", "2e", 0.9083, 0.25, 0.6402], ["S", "4f", 0.4997, 0.01, 0.2365]], "relaxed_in": "r²SCAN+rVV10", "before_relaxation": {"source": "a calculated one from the Alexandria database", "space_group": "P2_1/m", "cell": {"a": 7.129, "b": 6.939, "c": 8.821, "beta": 106.81}, "sites": [["Tl", "2e", 0.236, 0.25, 0.431], ["Sr", "2e", 0.2684, 0.25, 0.9427], ["Nb", "2e", 0.7231, 0.25, 0.8159], ["S", "2e", 0.9115, 0.25, 0.0734], ["S", "2e", 0.9177, 0.25, 0.6507], ["S", "4f", 0.4878, 0.0078, 0.2281]]}}, "notes_on_the_results": {"notes": ["Through its 8 S, Tl shares faces with 2 Sr, edges with 4 Tl, 2 Sr and 3 Nb, and corners with 2 Tl, 4 Sr and 2 Nb. Through its 8 S, Sr shares faces with 2 Tl, edges with 2 Tl, 4 Sr and 4 Nb, and corners with 4 Tl and 2 Sr. Through its 4 S, Nb shares edges with 3 Tl and 4 Sr, and corners with 2 Tl.", "The formation energy is relative to hcp Tl, fcc Sr (ferromagnetic in r²SCAN+rVV10, unlike the real metal; the moments lower that metal by about 8 meV per Sr atom), bcc Nb and orthorhombic S₈.", "No moments survive from a start with parallel spins.", "The band gap is direct, at Γ."], "on_the_method": {"known_error": "On compounds with a large volume per atom in our tests, it missed measured formation enthalpies by 0.06 eV per atom and volumes by 1.7% on average. Its competing phases and elements may have used any of our builds. Put on one zero, their energies agreed within 0.13 meV per atom in nine of ten, but about one magnetic run in fifty ended in another state."}}, "run_times": {"relaxation_and_ground_state": ["The learned potential PET-MAD, first guess at the structure, which DFT may not use (14 atoms): 12 s on 4 vCPUs (Intel Xeon).", "Our DFT code, r²SCAN+rVV10 single point, 2 runs (14 atoms): 18 s (3×3×3 k-mesh) and 27 s (24 k-points, spin-polarised) on 4 vCPUs (Intel Xeon).", "Our DFT code, r²SCAN+rVV10 relaxation, 2 runs (14 atoms): 10 s (96 k-points, 2 steps) and 13 s (24 k-points, 8 steps) on 16 vCPUs (Intel Xeon).", "Our DFT code, r²SCAN+rVV10 single point with band energies, 2 runs (14 atoms, 24 k-points): 7 s (bands at 75 k-points) and 9 s (bands at 27 k-points) on 16 vCPUs (Intel Xeon).", "Our DFT code, r²SCAN+rVV10+SOC single point with band energies (14 atoms, 3×3×3 k-mesh, bands at 13 k-points): 15 s on 16 vCPUs (Intel Xeon).", "Together these used 18 vCPU-minutes."]}}